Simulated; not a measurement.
{"formula": "CuP4O11", "space_group": "P-1", "property": "pair of antisites", "of": {"defect": "O and P on each other's sites", "charge": 0}, "method": {"name": "r²SCAN supercell, relaxed in a fixed cell", "program": "dft", "known_error": "It wasn't checked against measurement; in our tests larger cells changed it by up to 0.52 eV, and may change it by more where the two atoms aren't neighbours or leave their sites."}, "notes": ["Only the neutral defect was calculated, though in a crystal with a gap a charged one may cost less.", "An element's sites are numbered in the order in which the structure lists them.", "The remaining notes are on the crystal's structure and ground state.", "r²SCAN can choose the wrong magnetic order, or give one to a crystal that really has none."], "caution": "Some of these results are doubtful; see the notes after them.", "structure": {"cell": {"a": 9.212, "b": 9.274, "c": 10.53, "alpha": 69.52, "beta": 70.53, "gamma": 89.46}, "sites": [["Cu", "2i", 0.227, 0.2733, 0.4994], ["Cu", "2i", 0.2551, 0.7734, 0.9842], ["P", "2i", 0.0924, 0.2385, 0.0953], ["P", "2i", 0.0937, 0.4528, 0.2514], ["P", "2i", 0.0944, 0.9019, 0.2367], ["P", "2i", 0.2381, 0.5845, 0.6125], ["P", "2i", 0.2554, 0.9195, 0.4371], ["P", "2i", 0.4103, 0.0937, 0.7143], ["P", "2i", 0.4189, 0.2364, 0.9296], ["P", "2i", 0.4503, 0.5808, 0.777], ["O", "2i", 0.0407, 0.7231, 0.9487], ["O", "2i", 0.0559, 0.198, 0.6879], ["O", "2i", 0.0731, 0.0797, 0.2224], ["O", "2i", 0.0788, 0.3522, 0.401], ["O", "2i", 0.0818, 0.5258, 0.7477], ["O", "2i", 0.1538, 0.3566, 0.1462], ["O", "2i", 0.1746, 0.0373, 0.4837], ["O", "2i", 0.1909, 0.6046, 0.1761], ["O", "2i", 0.1934, 0.9114, 0.0897], ["O", "2i", 0.1972, 0.8589, 0.3393], ["O", "2i", 0.2377, 0.24, 0.9611], ["O", "2i", 0.2549, 0.5307, 0.4948], ["O", "2i", 0.2485, 0.7674, 0.5705], ["O", "2i", 0.2924, 0.9581, 0.808], ["O", "2i", 0.3355, 0.6305, 0.8848], ["O", "2i", 0.3658, 0.536, 0.681], ["O", "2i", 0.3793, 0.2203, 0.5969], ["O", "2i", 0.3992, 0.323, 0.3154], ["O", "2i", 0.433, 0.9722, 0.3543], ["O", "2i", 0.4642, 0.1543, 0.0534], ["O", "2i", 0.4708, 0.1743, 0.8036], ["O", "2i", 0.4884, 0.4109, 0.8576]], "relaxed_in": "r²SCAN", "starting_structure": "a measured one from the Crystallography Open Database"}, "values": {"energy_to_exchange_two_nearby_atoms_eV": null}, "ground_state": {"method": "r²SCAN", "program": "dft", "energy_above_hull_meV_per_atom": 0, "magnetic_order": "ferromagnetic", "kind_of_order_is_decided_in_this_method": false}, "notes_on_the_results": {"notes": ["Those differ slightly, which adds to the error of any difference between the runs, and can by itself fail a check.", "Its energy isn't settled. The relaxation of one of its forms didn't finish, and that may lie lower than the rest. In a supercell of 128 atoms that repeats every 11.3 Å, the calculation gave 5.95 eV for the exchange of O15–P8 (1.47 Å). A lone swap's energy in this crystal may be very different, so nothing here counts as a value. A learned potential (PET-OMat) finds the crystal itself ready to distort, which may be its own error, so DFT started from the undistorted crystal. Other minima weren't looked for, and one may be lower. O1–P1 (1.45 Å), O7–P5 (1.45 Å), O14–P6 (1.48 Å), O18–P8 (1.48 Å), O2–P3 (1.48 Å), O19–P6 (1.61 Å), O12–P4 (1.45 Å), O1–P2 (3.48 Å), O6–P1 (1.56 Å), O10–P5 (1.56 Å), O9–P3 (1.48 Å), O17–P6 (1.48 Å), O22–P7 (1.56 Å), O22–P8 (1.61 Å), O4–P2 (1.48 Å), O6–P2 (1.61 Å), O16–P8 (1.62 Å), O21–P6 (1.61 Å), O10–P3 (1.61 Å), O20–P7 (1.45 Å), O11–P7 (1.59 Å), O21–P7 (1.56 Å), O3–P3 (1.62 Å), O11–P1 (1.59 Å), O5–P4 (1.58 Å), O3–P1 (1.57 Å), O1–P4 (4.04 Å), O12–P8 (3.67 Å), O17–P4 (3.65 Å), O18–P1 (4.43 Å), O20–P1 (3.42 Å), O7–P2 (3.99 Å), O20–P5 (3.68 Å), O9–P7 (3.24 Å), O12–P7 (4.25 Å), O7–P1 (4.18 Å), O20–P8 (3.73 Å), O8–P3 (3.10 Å), O21–P5 (3.28 Å), O15–P1 (4.07 Å), O13–P6 (3.41 Å), O15–P6 (4.00 Å), O1–P3 (3.77 Å), O17–P5 (3.55 Å), O7–P3 (3.38 Å), O6–P7 (3.23 Å), O12–P1 (6.29 Å), O1–P4 (4.37 Å), O8–P4 (3.90 Å), O19–P4 (3.68 Å), O1–P1 (4.29 Å), O22–P8 (4.10 Å) and O20–P1 (5.64 Å) don't count, since on relaxing one of the two atoms goes back to its own site, or to another site of its element, or a like atom takes the site that it left. But the exchange of O14–P6 (1.48 Å) then leaves another defect, with an atom of O 1.2 Å from the nearest O site. That takes only about 5.3 eV, on the relaxation's k-points and with no further check, so the crystal may disorder more easily than its swap suggests.", "The remaining notes are on the crystal's structure and ground state.", "The magnetic order is undecided, since the lowest states are too close to rank with confidence.", "Without a U, the gap in r²SCAN of a compound with moments on an open d shell can be several times too narrow."]}, "run_times": {"this_property": ["The learned potential PET-OMat, relaxations of a supercell with an antisite pair, 2 runs (128 atoms): 14 min (55 defect positions) and 57 min (239 defect positions) on 16 vCPUs (AMD EPYC).", "r²SCAN relaxation in a fixed cell, 309 runs (128 atoms, 4 k-points, spin-polarised): from 50 s (7 steps) to 27 min (38 steps) on 16 vCPUs, summing to 28 h.", "r²SCAN single point, 180 runs (spin-polarised): from 11 s (64 atoms, 8 k-points) to 4.5 min (128 atoms, 12 k-points) on 16 vCPUs, summing to 3.5 h.", "r²SCAN relaxation in a fixed cell, unconverged (128 atoms, 4 k-points, spin-polarised, 61 steps): 10 min on 16 vCPUs (AMD EPYC).", "r²SCAN relaxation in a fixed cell, with its SCF unconverged, 7 runs (128 atoms, 4 k-points, spin-polarised): from 13 min (2 steps) to 61 min (10 steps) on 16 vCPUs, summing to 2.6 h.", "r²SCAN relaxation in a fixed cell, unfinished, 3 runs (128 atoms, 4 k-points, spin-polarised): 5.0 h each on 32 vCPUs (Intel Xeon), summing to 15 h.", "r²SCAN relaxation in a fixed cell, 3 runs (128 atoms, 4 k-points, spin-polarised): from 2.9 h (41 steps) to 4.8 h (36 steps) on 32 vCPUs, summing to 12 h.", "r²SCAN relaxation in a fixed cell, 3 runs (128 atoms, 4 k-points, spin-polarised): from 40 min (32 steps) to 79 min (31 steps) on 16 vCPUs, summing to 3.0 h.", "r²SCAN single point, 2 runs (128 atoms, 4 k-points, spin-polarised): 4.5 to 6.3 min each on 16 vCPUs (Intel Xeon).", "r²SCAN relaxation in a fixed cell, unconverged (128 atoms, 4 k-points, spin-polarised, 60 steps): 68 min on 16 vCPUs (AMD EPYC).", "r²SCAN relaxation in a fixed cell, unconverged (128 atoms, 4 k-points, spin-polarised, 60 steps): 6.2 h on 32 vCPUs (Intel Xeon).", "Together these used 1714 vCPU-hours.", "Its runs, timed or not, include those on the perfect crystal."]}}